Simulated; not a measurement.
{"formula": "CsRb2Mn3Cl9", "space_group": "R-3m", "property": "band gap", "method": {"name": "HSE06, without phonons or spin–orbit coupling", "program": "dft"}, "notes": ["Whether the gap is direct is judged in the zone of the magnetic cell, which is twice as large as the crystal's primitive cell and folds its bands.", "Excitations within a partly filled d shell can absorb light far below this gap.", "The remaining notes are on the crystal's structure and ground state.", "r²SCAN+U+rVV10 can choose the wrong magnetic order, or give one to a crystal that really has none."], "structure": {"cell": {"a": 7.129, "c": 27.056}, "sites": [["Cs", "3a", 0, 0, 0], ["Rb", "6c", 0, 0, 0.2208], ["Mn", "3b", 0, 0, 0.5], ["Mn", "6c", 0, 0, 0.3856], ["Cl", "9e", 0.5, 0, 0], ["Cl", "18h", 0.1626, 0.8374, 0.5564]], "relaxed_in": "r²SCAN+U+rVV10 (U = 1.7 eV on Mn)", "starting_structure": "a calculated one, made by putting other elements into a structure from the Materials Project or the Crystallography Open Database and relaxing it with the learned potential PET-OMat"}, "values": {"band_gap_eV": 5.28, "gap_type": "direct", "least_direct_gap_eV": 5.28, "sizes_of_the_largest_moments_within_atomic_spheres_μB": {"Mn": 4.46}}, "ground_state": {"method": "r²SCAN+U+rVV10", "program": "dft", "energy_above_hull_meV_per_atom": 4, "band_gap_eV": 4.41, "magnetic_order": "antiferromagnetic"}, "notes_on_the_results": {"on_the_method": {"known_error": "We have no test on such salts of divalent manganese, and in our tests on ten ionic halides without moments, to which it gave 4 to 6 eV, HSE06 was 1.1 to 2.6 eV narrower than the measured band gap."}}, "run_times": {"this_property": ["HSE06 single point with band energies (30 atoms, 16 k-points, bands at 2 k-points, spin-polarised): 1.7 min on 32 vCPUs (Intel Xeon)."]}}